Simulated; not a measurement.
{"material": "amorphous SiO₂/largely crystalline HfO₂ with an oxide layer of 75% Nb and 25% La", "family": "dipole layers between amorphous silica and largely crystalline hafnia", "design": {"dopant": "Nb", "codopant": "La", "share": 25}, "added_cations_1e14_per_cm2": {"La": 1.81, "Nb": 5.44}, "method": "Learned potentials made this structure. NEP89 quenched the two films, and PET-MAD relaxed them, and then, with every mass set to 25 u, melted the middle of the stack at 5000 K, held it at 3200 K for 4.5 ps, cooled it to 1400 K in 9 ps and then to 100 K, and relaxed it. r²SCAN at 500 eV (PAW, Γ point, dipole correction) then relaxed it for up to 12 steps, towards 0.12 eV/Å. Atoms tagged 0 stayed where the potentials put them, and those tagged 2 moved as one body. The undoped stacks' and crystalline oxides' values were calculated beforehand in the DFT code, with the same PAW files. A threshold shift is the vacuum step of a blank, which is the same stack with a layer of HfO₂, less this stack's.", "check_against_measurements": "This method missed its check: for six elements, differences between mean shifts were 0.32 V off, where 0.25 was allowed and predicting no change gives 0.44. That supports a large change's direction, and not its size. The other quantities are unchecked. No measured shift was compared for Nb.", "limits": "There is no silicon channel, gate metal or fixed charge, and the layer was put at the interface by hand. The potentials have no explicit long-range electrostatics. PET-MAD's energies favour large dipoles more than r²SCAN's do, so it probably exaggerates differences between layers. The slab's free faces can set its gap. The melt's height is fixed by an assumed volume for each oxide, which the added thickness mostly repeats.", "note": "This is one small glass. Its step scatters from glass to glass by 0.6 to 1.2 V, depending on the layer, so only the mean of many is a prediction. A state's shares are as the DFT code divides it among the atoms, and another division would give other shares.", "zero_of_the_shifts": "The blank only adds HfO₂ to HfO₂, which should shift nothing, yet its vacuum step lies 0.26 ± 0.05 V from that of the stack with no layer, for an unknown cause. So the zero of these shifts is unsure by about that much, and those from the blank were mostly more negative than the measured ones. This layer's mean shift is negative from the blank and positive from the stack with no layer, so the calculation doesn't show which way it moves a threshold.", "threshold_shift_of_all_cells_V": {"mean": -0.256, "standard_error": 0.071, "cells": 127, "mean_from_the_stack_with_no_layer": 0.009}, "r2SCAN": {"vacuum_step_hafnia_less_silica_eV": -1.587, "slab_gap_eV": 3.218, "highest_filled_state_shares": {"O": 0.94, "Si": 0.0, "Hf": 0.05, "La": 0.01, "Nb": 0.0}, "lowest_empty_state_shares": {"O": 0.31, "Si": 0.01, "Hf": 0.03, "La": 0.01, "Nb": 0.64}, "threshold_shift_V": 0.532, "largest_force_left_eV_per_angstrom": 0.107, "dopants": {"La": {"effective_coordination_number": 6.13, "oxygen_bond_angstrom": 2.478, "share_of_its_oxygens_on_Si": 0.0, "share_of_its_oxygens_on_Hf": 0.75}, "Nb": {"effective_coordination_number": 4.5, "oxygen_bond_angstrom": 1.91, "share_of_its_oxygens_on_Si": 0.08, "share_of_its_oxygens_on_Hf": 0.73}}, "Si_O_Si_bridges": 46, "oxygens_on_one_Si": 4, "O_O_bonds": 0}, "structure_from_the_learned_potentials": {"cell_angstrom": [10.5, 10.5, 30.0], "elements": "O Si O O O Si Si Si Si O O Si O O Si O O Si O O O Si O O O O O Si Si Si O O O O O Si O Si O Si O O O Si Si O O O Si Si O O Si O Si O O O O O O Si O O Si O O O O O O Si Hf O O Hf O Hf O Hf O O Hf O Hf O O O O O Hf Hf Hf O O Hf O O O Hf O Hf O Hf O O O O Hf Hf Hf Hf O Hf O O O Hf O O O O O Hf O Hf O O O O Hf O O O O Hf O O O O O Hf O O La O O Nb O O O O Nb O O Nb O Nb La O O O O Nb O O Nb O O O", "tags": "00010110100001111010110111100011010001011100000110011110100001100101011122221121112222111111222122112222111122111222211221212211111221112122221111111111111111111111111111", "positions_angstrom": [[9.705, 2.914, 5.468], [5.353, 4.503, 6.879], [2.316, 9.972, 5.992], [6.384, 3.853, 10.921], [0.91, 6.389, 7.808], [9.27, 6.129, 12.262], [4.955, 0.906, 11.968], [0.956, 6.766, 6.209], [1.495, 7.214, 11.804], [6.154, 0.969, 8.074], [7.594, 1.298, 5.906], [10.492, 2.656, 8.618], [0.578, 3.699, 7.523], [7.68, 8.513, 10.584], [5.474, 3.739, 12.264], [1.473, 7.275, 10.178], [2.24, 10.21, 10.444], [9.18, 1.547, 6.244], [5.649, 9.714, 9.661], [6.654, 5.392, 6.499], [1.465, 3.325, 11.711], [2.325, 10.045, 12.071], [1.204, 1.643, 8.996], [1.197, 0.157, 13.006], [8.243, 6.325, 13.534], [5.478, 2.206, 12.779], [9.78, 4.593, 12.356], [7.882, 5.614, 7.505], [3.874, 9.891, 6.529], [2.011, 6.292, 8.994], [10.484, 7.198, 12.404], [6.237, 6.326, 10.013], [5.508, 2.968, 6.362], [2.192, 5.827, 12.255], [10.183, 0.298, 5.895], [0.75, 9.684, 6.458], [4.953, 0.424, 5.826], [7.659, 7.106, 9.825], [9.308, 1.839, 7.843], [2.504, 4.514, 11.357], [10.234, 10.413, 10.439], [3.99, 4.108, 11.778], [0.666, 5.363, 5.386], [6.073, 1.426, 6.508], [3.725, 6.947, 6.691], [9.153, 5.271, 6.66], [5.13, 4.514, 8.5], [2.323, 4.887, 9.77], [10.344, 3.333, 11.519], [10.303, 4.247, 6.201], [4.221, 5.457, 6.234], [10.004, 3.438, 9.934], [1.004, 0.077, 9.452], [9.11, 10.134, 12.944], [6.309, 4.75, 9.593], [3.804, 10.355, 8.093], [9.661, 1.997, 12.062], [2.442, 7.147, 5.755], [4.506, 8.368, 6.454], [0.769, 9.697, 8.091], [0.193, 8.203, 5.992], [6.808, 9.846, 10.761], [7.845, 0.591, 10.737], [7.91, 7.113, 8.155], [4.909, 0.551, 9.043], [2.362, 8.442, 12.371], [7.689, 4.542, 8.726], [4.651, 1.42, 10.391], [3.37, 6.848, 8.288], [3.616, 0.336, 12.603], [8.714, 6.268, 10.74], [9.24, 0.503, 11.584], [0.833, 6.595, 24.176], [0.824, 2.592, 22.607], [0.832, 5.118, 22.792], [4.331, 1.341, 24.188], [9.336, 2.808, 17.317], [0.807, 8.536, 19.997], [2.582, 5.444, 24.608], [0.677, 4.929, 20.098], [3.452, 7.788, 15.957], [7.88, 8.173, 19.16], [6.08, 4.004, 23.082], [6.082, 0.192, 24.614], [0.829, 1.337, 24.187], [7.828, 10.371, 22.793], [6.233, 9.017, 20.957], [2.569, 1.326, 21.104], [0.027, 6.749, 20.311], [10.349, 4.985, 18.203], [7.846, 10.22, 20.167], [8.415, 4.655, 17.753], [7.831, 6.593, 24.178], [4.327, 7.841, 22.6], [0.831, 10.373, 22.786], [10.452, 10.141, 14.427], [2.579, 2.634, 24.562], [7.826, 2.594, 22.602], [1.676, 9.963, 16.385], [0.608, 1.72, 20.572], [6.083, 7.884, 24.555], [7.83, 1.342, 24.186], [4.332, 10.369, 22.799], [2.581, 4.002, 23.086], [4.518, 4.969, 18.068], [0.953, 0.15, 19.299], [10.202, 1.428, 15.379], [9.554, 9.306, 20.924], [6.08, 9.256, 23.083], [9.58, 9.258, 23.072], [4.212, 8.155, 20.208], [2.601, 0.148, 18.056], [9.103, 9.782, 15.973], [4.331, 6.588, 24.183], [2.574, 7.886, 24.553], [9.573, 2.638, 24.564], [7.826, 7.844, 22.593], [8.472, 8.348, 17.231], [7.052, 1.48, 15.932], [9.582, 5.449, 24.606], [4.33, 5.117, 22.792], [9.061, 1.394, 20.39], [9.581, 7.889, 24.543], [4.296, 4.88, 20.171], [4.327, 2.59, 22.603], [2.579, 9.255, 23.078], [2.406, 8.573, 18.466], [8.14, 0.002, 18.183], [2.512, 4.266, 20.983], [2.511, 8.961, 21.023], [7.478, 6.956, 20.638], [9.582, 0.194, 24.604], [6.081, 5.442, 24.606], [9.702, 3.831, 20.965], [6.019, 3.967, 21.052], [7.692, 3.013, 20.403], [2.576, 0.192, 24.607], [7.103, 3.137, 18.498], [7.83, 5.121, 22.79], [0.833, 7.843, 22.589], [6.078, 2.635, 24.557], [9.579, 4.006, 23.087], [5.1, 7.976, 18.308], [10.457, 8.135, 17.879], [5.198, 2.543, 17.072], [1.945, 5.978, 16.773], [0.499, 8.163, 15.062], [1.446, 8.047, 16.617], [5.99, 10.164, 12.131], [6.047, 4.68, 13.466], [5.502, 6.46, 15.613], [6.769, 8.753, 16.128], [3.812, 5.732, 16.506], [2.83, 1.982, 17.288], [6.452, 1.25, 20.596], [4.364, 1.405, 20.697], [4.319, 2.762, 19.484], [5.035, 8.723, 16.667], [1.081, 3.325, 16.844], [4.51, 10.465, 16.917], [1.072, 2.984, 19.2], [5.588, 6.509, 20.55], [7.24, 4.178, 15.947], [7.001, 5.609, 14.853], [4.186, 10.402, 19.558], [7.964, 5.294, 19.626], [8.648, 1.135, 16.62], [8.217, 6.412, 16.573], [3.123, 6.496, 19.946], [3.738, 4.174, 15.628]]}, "structure_after_r2SCAN": {"cell_angstrom": [10.5, 10.5, 30.0], "elements": "O Si O O O Si Si Si Si O O Si O O Si O O Si O O O Si O O O O O Si Si Si O O O O O Si O Si O Si O O O Si Si O O O Si Si O O Si O Si O O O O O O Si O O Si O O O O O O Si Hf O O Hf O Hf O Hf O O Hf O Hf O O O O O Hf Hf Hf O O Hf O O O Hf O Hf O Hf O O O O Hf Hf Hf Hf O Hf O O O Hf O O O O O Hf O Hf O O O O Hf O O O O Hf O O O O O Hf O O La O O Nb O O O O Nb O O Nb O Nb La O O O O Nb O O Nb O O O", "tags": "00010110100001111010110111100011010001011100000110011110100001100101011122221121112222111111222122112222111122111222211221212211111221112122221111111111111111111111111111", "positions_angstrom": [[9.705, 2.914, 5.468], [5.353, 4.503, 6.879], [2.316, 9.972, 5.992], [6.351, 3.718, 10.825], [0.91, 6.389, 7.808], [9.209, 6.136, 12.172], [4.88, 0.874, 11.97], [0.956, 6.766, 6.209], [1.502, 7.186, 11.788], [6.154, 0.969, 8.074], [7.594, 1.298, 5.906], [10.492, 2.656, 8.618], [0.578, 3.699, 7.523], [7.62, 8.482, 10.604], [5.351, 3.68, 12.097], [1.521, 7.294, 10.173], [2.179, 10.177, 10.454], [9.18, 1.547, 6.244], [5.605, 9.688, 9.646], [6.654, 5.392, 6.499], [1.338, 3.334, 11.735], [2.239, 10.032, 12.079], [1.204, 1.643, 8.996], [1.057, 0.151, 12.929], [8.064, 6.412, 13.303], [5.379, 2.203, 12.757], [9.643, 4.576, 12.354], [7.882, 5.614, 7.505], [3.874, 9.891, 6.529], [2.011, 6.292, 8.994], [10.485, 7.12, 12.341], [6.257, 6.275, 10.056], [5.508, 2.968, 6.362], [2.226, 5.796, 12.213], [10.183, 0.298, 5.895], [0.75, 9.684, 6.458], [4.953, 0.424, 5.826], [7.648, 7.099, 9.807], [9.308, 1.839, 7.843], [2.409, 4.465, 11.296], [10.156, 10.465, 10.336], [3.878, 3.934, 11.537], [0.666, 5.363, 5.386], [6.073, 1.426, 6.508], [3.725, 6.947, 6.691], [9.153, 5.271, 6.66], [5.13, 4.514, 8.5], [2.2, 4.855, 9.725], [10.225, 3.328, 11.502], [10.303, 4.247, 6.201], [4.221, 5.457, 6.234], [9.958, 3.443, 9.912], [0.981, 0.082, 9.437], [8.954, 10.053, 12.734], [6.314, 4.717, 9.578], [3.804, 10.355, 8.093], [9.534, 1.986, 12.015], [2.442, 7.147, 5.755], [4.506, 8.368, 6.454], [0.769, 9.697, 8.091], [0.193, 8.203, 5.992], [6.754, 9.82, 10.751], [7.736, 0.6, 10.622], [7.91, 7.113, 8.155], [4.909, 0.551, 9.043], [2.31, 8.431, 12.41], [7.689, 4.542, 8.726], [4.587, 1.378, 10.396], [3.37, 6.848, 8.288], [3.544, 0.304, 12.628], [8.783, 6.272, 10.618], [9.131, 0.51, 11.462], [0.192, 6.587, 23.637], [0.183, 2.585, 22.069], [0.192, 5.11, 22.254], [3.69, 1.333, 23.65], [8.779, 2.807, 16.905], [0.155, 8.487, 19.538], [1.941, 5.436, 24.07], [0.08, 4.902, 19.589], [2.88, 7.677, 15.493], [7.27, 8.178, 18.688], [5.439, 3.996, 22.543], [5.442, 0.184, 24.076], [0.188, 1.33, 23.649], [7.188, 10.363, 22.255], [5.578, 9.005, 20.436], [1.931, 1.275, 20.604], [-0.64, 6.7, 19.839], [9.801, 5.008, 17.689], [7.198, 10.204, 19.682], [7.873, 4.649, 17.293], [7.19, 6.586, 23.64], [3.686, 7.834, 22.062], [0.19, 10.365, 22.248], [10.224, 10.092, 14.286], [1.938, 2.626, 24.024], [7.185, 2.586, 22.064], [1.177, 9.784, 15.881], [-0.016, 1.671, 20.021], [5.442, 7.876, 24.017], [7.189, 1.334, 23.648], [3.691, 10.361, 22.261], [1.94, 3.994, 22.548], [4.008, 4.93, 17.543], [0.346, 0.116, 18.742], [9.824, 1.43, 15.11], [8.937, 9.302, 20.413], [5.439, 9.248, 22.545], [8.939, 9.25, 22.534], [3.567, 8.132, 19.64], [2.021, 0.081, 17.523], [8.642, 9.835, 15.592], [3.69, 6.581, 23.645], [1.933, 7.879, 24.015], [8.932, 2.63, 24.026], [7.185, 7.836, 22.055], [7.936, 8.415, 16.803], [6.551, 1.479, 15.426], [8.941, 5.441, 24.068], [3.689, 5.11, 22.254], [8.425, 1.367, 19.881], [8.94, 7.881, 24.005], [3.685, 4.855, 19.628], [3.686, 2.582, 22.064], [1.938, 9.247, 22.54], [1.838, 8.5, 18.008], [7.516, -0.001, 17.702], [1.905, 4.241, 20.463], [1.89, 8.936, 20.5], [6.839, 6.926, 20.119], [8.941, 0.186, 24.065], [5.44, 5.434, 24.068], [9.07, 3.822, 20.425], [5.383, 3.939, 20.517], [7.062, 2.989, 19.873], [1.935, 0.184, 24.068], [6.501, 3.092, 17.963], [7.189, 5.113, 22.252], [0.192, 7.835, 22.051], [5.437, 2.627, 24.019], [8.938, 3.998, 22.549], [4.536, 8.022, 17.766], [9.895, 8.1, 17.501], [4.612, 2.449, 16.521], [1.449, 5.832, 16.284], [-0.132, 7.987, 14.811], [0.915, 7.81, 16.275], [5.934, 10.15, 12.121], [5.782, 4.835, 13.128], [5.017, 6.492, 15.196], [6.289, 8.713, 15.61], [3.352, 5.652, 15.954], [2.237, 1.9, 16.757], [5.806, 1.228, 20.067], [3.722, 1.396, 20.178], [3.674, 2.732, 18.95], [4.513, 8.656, 16.078], [0.516, 3.291, 16.294], [3.941, 10.388, 16.351], [0.468, 2.956, 18.689], [4.95, 6.494, 20.012], [6.876, 4.238, 15.445], [6.676, 5.781, 14.521], [3.56, 10.395, 19.014], [7.322, 5.266, 19.124], [8.11, 1.155, 16.197], [7.703, 6.46, 16.209], [2.495, 6.446, 19.375], [3.332, 4.096, 15.064]]}, "run_times": ["melt and quench of 2 cells with the learned potential PET-MAD, 64 runs (170 atoms): 2,543 to 5,488 s each on 4 vCPUs (AMD EPYC, Intel Xeon).", "r²SCAN relaxation, 128 runs (170 atoms): 110 to 845 s each on 16 vCPUs (AMD EPYC, Intel Xeon).", "HSE06 single point, 4 runs (170 atoms): 463 to 545 s each on 16 vCPUs (AMD EPYC)."]}